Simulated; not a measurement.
{"formula": "Pb2MgTeO8", "space_group": "Cmmm", "property": "effective masses", "method": {"name": "r²SCAN without spin–orbit coupling or phonons, as the bare bands' conductivity masses, averaged over each edge's carriers at 300 K", "program": "The DFT code and BoltzTraP2 26.3.1"}, "notes": ["A carrier's mass is the harmonic mean over directions.", "The distance to the next band is the least at one k-point, among the states within 0.1 eV of the edge.", "Spin–orbit coupling on its heavy atoms can change the masses markedly."], "caution": "Some of these results are doubtful; see the notes after them.", "structure": {"cell": {"a": 6.782, "b": 6.861, "c": 6.514}, "sites": [["Pb", "4k", 0, 0, 0.2442], ["Mg", "2b", 0.5, 0, 0], ["Te", "2c", 0.5, 0, 0.5], ["O", "4g", 0.204, 0, 0], ["O", "4h", 0.21, 0, 0.5], ["O", "8n", 0, 0.3186, 0.275]], "relaxed_in": "r²SCAN", "starting_structure": "a calculated one from the Alexandria database"}, "values": {"electron_mass_mₑ": 0.2, "electron_masses_by_direction_mₑ": {"along c": 0.19, "along b": 0.2, "along a": 0.21}, "electron_density_of_states_mass_mₑ": 0.2, "effective_density_of_conduction_states_at_300_K_per_cm3": 2.2e+18, "conduction_bottom_at": "Γ", "distance_to_the_next_conduction_band_eV": 3.5, "hole_mass_mₑ": 2.0, "hole_masses_by_direction_mₑ": {"along a": 1.8, "along b": 1.9, "along c": 2.2}, "hole_density_of_states_mass_mₑ": 1.8, "effective_density_of_valence_states_at_300_K_per_cm3": 6.3e+19, "valence_top_at": "Γ", "distance_to_the_next_valence_band_eV": 0.38}, "ground_state": {"method": "r²SCAN", "program": "dft", "energy_above_hull_meV_per_atom": 32, "magnetic_order": "none"}, "notes_on_the_results": {"notes": ["The gap of these bands, 0.47 eV, is well under HSE06's with spin–orbit coupling, 1.50, so a light band's mass is probably too light.", "The remaining notes are on the crystal's structure and ground state.", "In r²SCAN, a gap as narrow as this crystal's is often half the real one, or less."], "on_the_method": {"known_error": "These bands' gap is far from HSE06's, which our tests don't cover, and a light band's mass can then be off by a factor of two or more."}}, "run_times": {"this_property": ["r²SCAN single point with band energies, 3 runs (12 atoms, 150 k-points): from 19 s (bands at 49 k-points) to 23 s (bands at 91 k-points) on 4 vCPUs (Intel Xeon), summing to 63 s.", "r²SCAN single point with band energies, 3 runs (12 atoms, 150 k-points): from 8 s to 13 s (both of those: bands at 320 k-points) on 16 vCPUs (Intel Xeon), summing to 30 s.", "BoltzTraP2, band interpolation and Boltzmann transport (12 atoms, 4 bands, 346 irreducible k-points): 16 s on 4 vCPUs (Intel Xeon).", "Together these used 13 vCPU-minutes."]}}